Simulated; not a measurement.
{"material": "KTaO₃/La₀.₅Y₀.₅Al₀.₂₅Sc₀.₇₅O₃ on PrScO₃(001)", "family": "junctions of perovskite oxides", "design": {"substrate": "PrScO3", "face": "001", "first": "KTaO3", "second": "La0.5Y0.5Al0.25Sc0.75O3"}, "junction": "KTaO₃/La₀.₅Y₀.₅Al₀.₂₅Sc₀.₇₅O₃ on PrScO₃(001)", "structure": "perovskite", "substrate": "PrScO₃", "face": "(001)", "method": {"program": "dft", "version": "0.2.0 for most permittivities and relaxations of superlattices", "settings": "PAW at 520 eV. Each layer is relaxed in r²SCAN as a strained bulk crystal. Its band edges are those of a dielectric-dependent hybrid, which is PBE0 with its share of exact exchange set once to the inverse of the layer's electronic permittivity in r²SCAN. r²SCAN adds the shifts from a finer k-mesh and from spin–orbit coupling. The potentials at the atoms of an r²SCAN superlattice line up the two layers, whose middles are held while the interfaces relax, and the barriers are the mean of its two interfaces'."}, "check_against_measurements": {"summary": "The barrier for holes was compared with five measured junctions (Schafranek et al., 2011; Treske et al., 2015; Baniecki et al., 2017; Kim et al., 2019; Hoffmann et al., 2026), which are too few for a verdict. Two of the five are photoemission values that their authors think 0.3 and 0.4 eV too small, and two more junctions were left out since laboratories disagree. Its mean error was 0.58 eV in a value, more than the measured values' mean size of 0.34 eV, and 0.43 eV in a change between two junctions, which beats predicting no change (0.73 eV) only through one of the five. Two barriers calculated as 1.1 eV were measured as 0.16 and 0.30 eV, and one calculated as −0.54 eV as 0.15 eV. HSE06, which hadn't been chosen beforehand, did better on the same five, with 0.37 eV in a value and 0.16 eV in a change. The barrier for electrons did worse than predicting no change, with a mean error of 1.2 eV on six junctions, whose values were derived from valence offsets and gaps, or from tunnelling fits that their authors call underestimates (Kim et al., 2017 and 2019; Cho et al., 2021). Alloys and the gaps are unchecked.", "properties": {"barrier for holes": {"bar": "missed, with too few cases, an error in a change of 0.43 eV, against a bar of 0.35 and 0.73 for predicting no change, and an error in a value of 0.58 eV, against a bar of 0.17", "least_change_taken_as_resolved": "0.75 eV"}}, "failed": {"barrier for electrons": "an error in a change of 0.83 eV, against a bar of 0.13 and 0.27 for predicting no change"}}, "warnings": "An alloy is one small ordered cell, the interfaces are undoped, and the atoms don't vibrate. Whether a layer could be grown, or would relax its strain, separate or take another structure, is untested. Each bulk layer keeps a centre of inversion, so a ferroelectric is calculated unpolarised. The superlattice's free planes can polarise. In five junctions with a titanate, barring their moves in the plane changed the r²SCAN line-up by up to 0.05 eV. Relaxed in the DFT code's r²SCAN, eleven alloys' lattice constants lay from 0.1% below to 0.8% above the interpolated ones, so an alloy's strains can be out by that much. Two B cations in equal amounts are in rock-salt order, whose gap may be far from a random alloy's. The layers share an AO plane at one interface and a BO₂ plane at the other, and the barriers are the mean of the two. Those planes leave no charge even where the cations' valences differ, so any electron gas is left out.", "definitions": "The barrier for electrons is the second layer's conduction edge less the first's, and that for holes is the first's valence edge less the second's. Of the four methods, the last is the result, and the only one that the check against measurements speaks of. The substrate only sets the lattice in the plane. Strain is positive under tension, against a lattice that in an alloy is interpolated linearly between calculated ones.", "barriers_from_the_first_layer_into_the_second_eV": {"r²SCAN": {"electrons": 2.077, "holes": -0.155}, "HSE06": {"electrons": 2.409, "holes": -0.131}, "dielectric-dependent hybrid": {"electrons": 2.458, "holes": 0.014}, "that hybrid with spin–orbit coupling": {"electrons": 2.605, "holes": 0.006}}, "calculated_alignment": "between straddling and staggered, as one barrier is under 0.1 eV", "layers": [{"material": "KTaO₃", "is_an_ordered_model_of_an_alloy": false, "strains_along_the_cell_vectors_in_the_plane_percent": [1.15, 1.15], "principal_strains_in_the_plane_percent": [1.15, 1.15], "strain_along_the_growth_percent": -0.4, "mean_bonds_A": {"Ta–O": 2.008}, "mean_B_O_B_angles_degrees": {"in the plane": 180.0, "across the plane": 180.0}, "electronic_permittivity_r2scan": 4.95, "share_of_exact_exchange": 0.202, "orbitals_of_the_edges_r2scan": {"valence": {"O 2p": 1.0}, "conduction": {"Ta 5d": 1.0}}, "gap_eV": {"r²SCAN": 2.543, "HSE06": 3.49, "dielectric-dependent hybrid": 3.816, "that hybrid with spin–orbit coupling": 3.677}, "structure_before_relaxing_A": {"symbols": ["O", "O", "O", "O", "O", "O", "O", "O", "O", "O", "O", "O", "Ta", "Ta", "Ta", "Ta", "K", "K", "K", "K"], "cell": [[5.708, 0.0, 0.0], [0.0, 5.708, 0.0], [0.0, 0.0, 7.925352]], "positions": [[1.2843, 1.5697, -0.198144], [4.1383, 1.2843, 0.198144], [1.5697, 4.4237, -0.198144], [4.4237, 4.1383, 0.198144], [0.285385, 0.0, 1.981338], [2.568615, 2.854, 1.981338], [1.2843, 1.5697, 4.16082], [4.1383, 1.2843, 3.764532], [1.5697, 4.4237, 4.16082], [4.4237, 4.1383, 3.764532], [-0.285385, 0.0, 5.944014], [3.139385, 2.854, 5.944014], [0.0, 0.0, 0.0], [2.854, 2.854, 0.0], [0.0, 0.0, 3.962676], [2.854, 2.854, 3.962676], [2.854, 0.0, 1.981338], [0.0, 2.854, 1.981338], [2.854, 0.0, 5.944014], [0.0, 2.854, 5.944014]]}, "structure_after_relaxing_A": {"symbols": ["O", "O", "O", "O", "O", "O", "O", "O", "O", "O", "O", "O", "Ta", "Ta", "Ta", "Ta", "K", "K", "K", "K"], "cell": [[5.708, 0.0, 0.0], [0.0, 5.708, 0.0], [0.0, 0.0, 7.948226]], "positions": [[1.426995, 1.426994, 7.948016], [4.280995, 1.427006, 0.00021], [1.427005, 4.280994, 7.948016], [4.281005, 4.281006, 0.00021], [0.000312, 1.4e-05, 1.987057], [2.853688, 2.854014, 1.987057], [1.426995, 1.426994, 3.974323], [4.280995, 1.427006, 3.973903], [1.427005, 4.280994, 3.974323], [4.281005, 4.281006, 3.973903], [5.707688, -1.4e-05, 5.96117], [2.854312, 2.853986, 5.96117], [-0.0, -0.0, 0.0], [2.854, 2.854, 0.0], [-0.0, -0.0, 3.974113], [2.854, 2.854, 3.974113], [2.854032, -8.9e-05, 1.987057], [-3.2e-05, 2.853911, 1.987057], [2.853968, 8.9e-05, 5.96117], [3.2e-05, 2.854089, 5.96117]]}}, {"material": "La₀.₅Y₀.₅Al₀.₂₅Sc₀.₇₅O₃", "is_an_ordered_model_of_an_alloy": true, "strains_along_the_cell_vectors_in_the_plane_percent": [2.57, 2.57], "principal_strains_in_the_plane_percent": [2.57, 2.57], "strain_along_the_growth_percent": -1.58, "mean_bonds_A": {"Al–O": 1.978, "Sc–O": 2.114}, "mean_B_O_B_angles_degrees": {"in the plane": 148.1, "across the plane": 143.7}, "electronic_permittivity_r2scan": 4.41, "share_of_exact_exchange": 0.227, "orbitals_of_the_edges_r2scan": {"valence": {"O 2p": 0.981, "La 5d": 0.006}, "conduction": {"O 2p": 0.052, "Sc 3d": 0.61, "La 5d": 0.12, "La 4f": 0.193, "Y 4d": 0.022}}, "gap_eV": {"r²SCAN": 4.465, "HSE06": 5.768, "dielectric-dependent hybrid": 6.289, "that hybrid with spin–orbit coupling": 6.289}, "structure_before_relaxing_A": {"symbols": ["O", "O", "O", "O", "O", "O", "O", "O", "O", "O", "O", "O", "Al", "Sc", "Sc", "Sc", "La", "Y", "La", "Y"], "cell": [[5.708, 0.0, 0.0], [0.0, 5.708, 0.0], [0.0, 0.0, 7.752087]], "positions": [[1.2843, 1.5697, -0.19378], [4.1383, 1.2843, 0.19378], [1.5697, 4.4237, -0.19378], [4.4237, 4.1383, 0.19378], [0.285433, 0.0, 1.938022], [2.568567, 2.854, 1.938022], [1.2843, 1.5697, 4.069823], [4.1383, 1.2843, 3.682263], [1.5697, 4.4237, 4.069823], [4.4237, 4.1383, 3.682263], [-0.285433, 0.0, 5.814065], [3.139433, 2.854, 5.814065], [0.0, 0.0, 0.0], [2.854, 2.854, 0.0], [0.0, 0.0, 3.876043], [2.854, 2.854, 3.876043], [2.854, 0.0, 1.938022], [0.0, 2.854, 1.938022], [2.854, 0.0, 5.814065], [0.0, 2.854, 5.814065]]}, "structure_after_relaxing_A": {"symbols": ["O", "O", "O", "O", "O", "O", "O", "O", "O", "O", "O", "O", "Al", "Sc", "Sc", "Sc", "La", "Y", "La", "Y"], "cell": [[5.708, 0.0, 0.0], [0.0, 5.708, 0.0], [0.029389, -0.092763, 7.746911]], "positions": [[1.120916, 1.579226, 7.334068], [4.130099, 1.143544, 0.371747], [1.60729, 4.471693, 7.375164], [4.616473, 4.03601, 0.412843], [0.508305, 0.250199, 1.826341], [2.177432, 2.969755, 1.926857], [1.10894, 1.7166, 4.347705], [3.988145, 1.066001, 3.501337], [1.749244, 4.549236, 4.245574], [4.628449, 3.898636, 3.399206], [5.229084, -0.342963, 5.92057], [3.559957, 2.645481, 5.820054], [-0.0, -0.0, -0.0], [2.854, 2.854, -0.0], [0.014695, -0.046382, 3.873456], [2.868695, 2.807618, 3.873456], [2.897786, -0.268509, 1.908117], [-0.039053, 2.520398, 1.859341], [2.839603, 0.175745, 5.838794], [0.068442, 3.094839, 5.88757]]}}], "superlattice": {"thicknesses_A": {"KTaO₃": 21.9, "La₀.₅Y₀.₅Al₀.₂₅Sc₀.₇₅O₃": 25.2}, "atoms_held": [1, 3, 6, 8, 11, 14, 17, 20, 23, 26, 29, 31, 34, 36, 39, 42, 45, 48, 51, 53, 56, 59, 63, 66, 70, 73, 76, 79, 82, 85, 89, 92, 95, 98, 102, 105, 108, 111, 115, 118], "structure_before_relaxing_A": {"symbols": ["O", "O", "O", "O", "O", "O", "O", "O", "O", "O", "O", "O", "O", "O", "O", "O", "O", "O", "O", "O", "O", "O", "O", "O", "O", "O", "O", "O", "O", "O", "O", "O", "O", "Ta", "Ta", "Ta", "Ta", "Ta", "Ta", "Ta", "Ta", "Ta", "Ta", "Ta", "K", "K", "K", "K", "K", "K", "K", "K", "K", "K", "K", "O", "O", "O", "O", "O", "O", "O", "O", "O", "O", "O", "O", "O", "O", "O", "O", "O", "O", "O", "O", "O", "O", "O", "O", "O", "O", "O", "O", "O", "O", "O", "O", "O", "O", "O", "O", "O", "O", "O", "Al", "Al", "Al", "Sc", "Sc", "Sc", "Sc", "Sc", "Sc", "Sc", "Sc", "Sc", "Sc", "La", "La", "La", "Y", "Y", "Y", "La", "La", "La", "La", "Y", "Y", "Y"], "cell": [[5.708, 0.0, 0.0], [0.0, 5.708, 0.0], [0.095514, -0.30148, 47.035082]], "positions": [[1.522509, 1.125514, 47.034872], [1.426995, 1.426994, 7.948016], [1.426995, 1.426994, 15.896242], [4.280995, 1.427006, 7.948436], [4.280995, 1.427006, 15.896662], [1.522519, 3.979514, 47.034872], [1.427005, 4.280994, 7.948016], [1.427005, 4.280994, 15.896242], [4.281005, 4.281006, 7.948436], [4.281005, 4.281006, 15.896662], [5.708312, 1.4e-05, 1.987057], [5.708312, 1.4e-05, 9.935283], [5.708312, 1.4e-05, 17.883509], [2.853688, 2.854014, 1.987057], [2.853688, 2.854014, 9.935283], [2.853688, 2.854014, 17.883509], [1.426995, 1.426994, 3.974323], [1.426995, 1.426994, 11.922549], [1.426995, 1.426994, 19.870775], [4.280995, 1.427006, 3.973903], [4.280995, 1.427006, 11.922129], [4.280995, 1.427006, 19.870355], [1.427005, 4.280994, 3.974323], [1.427005, 4.280994, 11.922549], [1.427005, 4.280994, 19.870775], [4.281005, 4.281006, 3.973903], [4.281005, 4.281006, 11.922129], [4.281005, 4.281006, 19.870355], [5.707688, -1.4e-05, 5.96117], [5.707688, -1.4e-05, 13.909396], [2.854312, 2.853986, 5.96117], [2.854312, 2.853986, 13.909396], [2.854312, 2.853986, 21.857622], [0.0, 0.0, -0.0], [5.708, 0.0, 7.948226], [5.708, 0.0, 15.896452], [2.854, 2.854, 7.948226], [2.854, 2.854, 15.896452], [5.708, 0.0, 3.974113], [5.708, 0.0, 11.922339], [5.708, 0.0, 19.870565], [2.854, 2.854, 3.974113], [2.854, 2.854, 11.922339], [2.854, 2.854, 19.870565], [2.854032, -8.9e-05, 1.987057], [2.854032, -8.9e-05, 9.935283], [2.854032, -8.9e-05, 17.883509], [5.707968, 2.853911, 1.987057], [5.707968, 2.853911, 9.935283], [5.707968, 2.853911, 17.883509], [2.853968, 8.9e-05, 5.96117], [2.853968, 8.9e-05, 13.909396], [5.708032, 2.854089, 5.96117], [5.708032, 2.854089, 13.909396], [5.708032, 2.854089, 21.857622], [1.098874, 1.648799, 23.381506], [1.128263, 1.556036, 31.128417], [1.157652, 1.463273, 38.875328], [4.137446, 1.120354, 24.166096], [4.166835, 1.027591, 31.913007], [4.196224, 0.934828, 39.659918], [4.130099, 1.143544, 0.371747], [1.585248, 4.541266, 23.422602], [1.614637, 4.448503, 31.169513], [1.644026, 4.35574, 38.916424], [4.62382, 4.01282, 24.207192], [4.653209, 3.920057, 31.954103], [4.682598, 3.827294, 39.701014], [4.616473, 4.03601, 0.412843], [0.515652, 0.227009, 25.62069], [0.545041, 0.134246, 33.367601], [0.57443, 0.041483, 41.114512], [2.184779, 2.946565, 25.721206], [2.214168, 2.853802, 33.468117], [2.243557, 2.761039, 41.215028], [1.116287, 1.69341, 28.142054], [1.145676, 1.600647, 35.888965], [1.175065, 1.507884, 43.635876], [3.995492, 1.042811, 27.295686], [4.024881, 0.950048, 35.042597], [4.05427, 0.857285, 42.789508], [1.756591, 4.526046, 28.039923], [1.78598, 4.433283, 35.786834], [1.815369, 4.34052, 43.533745], [4.635796, 3.875446, 27.193555], [4.665185, 3.782683, 34.940466], [4.694574, 3.68992, 42.687377], [5.207042, 5.43461, 21.968008], [5.236431, 5.341847, 29.714919], [5.26582, 5.249084, 37.46183], [5.295209, 5.156321, 45.208741], [3.567304, 2.622291, 29.614403], [3.596693, 2.529528, 37.361314], [3.626082, 2.436765, 45.108225], [5.715347, -0.02319, 23.794349], [5.744736, -0.115953, 31.54126], [5.774125, -0.208716, 39.288171], [2.861347, 2.83081, 23.794349], [2.890736, 2.738047, 31.54126], [2.920125, 2.645284, 39.288171], [2.854, 2.854, -0.0], [5.730042, -0.069572, 27.667805], [5.759431, -0.162335, 35.414716], [5.78882, -0.255098, 43.161627], [2.876042, 2.784428, 27.667805], [2.905431, 2.691665, 35.414716], [2.93482, 2.598902, 43.161627], [2.905133, 5.416301, 25.702466], [2.934522, 5.323538, 33.449377], [2.963911, 5.230775, 41.196288], [5.676294, 2.497208, 25.65369], [5.705683, 2.404445, 33.400601], [5.735072, 2.311682, 41.147512], [2.817561, 0.245318, 21.886232], [2.84695, 0.152555, 29.633143], [2.876339, 0.059792, 37.380054], [2.905728, -0.032971, 45.126965], [0.075789, 3.071649, 29.681919], [0.105178, 2.978886, 37.42883], [0.134567, 2.886123, 45.175741]]}, "structure_after_relaxing_A": {"symbols": ["O", "O", "O", "O", "O", "O", "O", "O", "O", "O", "O", "O", "O", "O", "O", "O", "O", "O", "O", "O", "O", "O", "O", "O", "O", "O", "O", "O", "O", "O", "O", "O", "O", "Ta", "Ta", "Ta", "Ta", "Ta", "Ta", "Ta", "Ta", "Ta", "Ta", "Ta", "K", "K", "K", "K", "K", "K", "K", "K", "K", "K", "K", "O", "O", "O", "O", "O", "O", "O", "O", "O", "O", "O", "O", "O", "O", "O", "O", "O", "O", "O", "O", "O", "O", "O", "O", "O", "O", "O", "O", "O", "O", "O", "O", "O", "O", "O", "O", "O", "O", "O", "Al", "Al", "Al", "Sc", "Sc", "Sc", "Sc", "Sc", "Sc", "Sc", "Sc", "Sc", "Sc", "La", "La", "La", "Y", "Y", "Y", "La", "La", "La", "La", "Y", "Y", "Y"], "cell": [[5.708, 0.0, 0.0], [0.0, 5.708, 0.0], [0.095514, -0.30148, 47.035082]], "positions": [[1.23598, 1.270419, 46.592771], [1.426995, 1.426994, 7.948016], [1.40221, 1.415287, 15.880552], [4.280995, 1.427006, 7.948436], [4.259089, 1.428913, 15.91082], [1.592458, 4.168005, 46.616294], [1.427005, 4.280994, 7.948016], [1.405705, 4.278481, 15.879972], [4.281005, 4.281006, 7.948436], [4.254455, 4.266484, 15.914417], [5.859525, 0.028455, 1.978871], [5.708312, 1.4e-05, 9.935283], [5.750195, -0.024467, 17.887533], [2.742763, 2.880921, 2.074693], [2.853688, 2.854014, 9.935283], [2.775979, 2.824755, 17.870384], [1.43681, 1.423436, 4.045537], [1.426995, 1.426994, 11.922549], [1.457011, 1.350056, 19.997632], [4.286842, 1.430643, 3.96299], [4.280995, 1.427006, 11.922129], [4.269672, 1.378383, 19.783189], [1.41617, 4.29631, 4.043749], [1.427005, 4.280994, 11.922549], [1.475245, 4.295097, 19.999911], [4.308266, 4.302701, 3.962257], [4.281005, 4.281006, 11.922129], [4.264895, 4.271591, 19.798562], [5.691682, 0.009518, 5.973349], [5.707688, -1.4e-05, 13.909396], [2.873611, 2.870875, 5.988281], [2.854312, 2.853986, 13.909396], [3.05524, 2.729909, 21.738305], [-0.08639, 0.031776, 0.055936], [5.708, 0.0, 7.948226], [5.796653, 0.001031, 15.901787], [2.854, 2.854, 7.948226], [2.933842, 2.855179, 15.880231], [5.726798, -0.095872, 4.020625], [5.708, -0.0, 11.922339], [5.672167, 0.066891, 19.908901], [2.853183, 2.746626, 3.971027], [2.854, 2.854, 11.922339], [2.863972, 2.937344, 19.848431], [2.853296, -0.061518, 2.076365], [2.854032, -8.9e-05, 9.935283], [2.866638, 0.016214, 17.84679], [5.711306, 2.810096, 2.053291], [5.707968, 2.853911, 9.935283], [5.7289, 2.863715, 17.864743], [2.862835, -0.027979, 5.984973], [2.853968, 8.9e-05, 13.909396], [5.707049, 2.828066, 5.983247], [5.708032, 2.854089, 13.909396], [5.722284, 2.900764, 21.94017], [1.411065, 1.377687, 23.540097], [1.128263, 1.556036, 31.128417], [1.15321, 1.464471, 38.863356], [4.286815, 1.204815, 24.056076], [4.166835, 1.027591, 31.913007], [4.193095, 0.938709, 39.644079], [4.08434, 1.154349, 0.099127], [1.655988, 4.531065, 23.516902], [1.614637, 4.448503, 31.169513], [1.638222, 4.352636, 38.905838], [4.571994, 4.149598, 24.175258], [4.653209, 3.920057, 31.954103], [4.672286, 3.829754, 39.691503], [4.545198, 4.102084, 0.097871], [0.496647, 0.216815, 25.677445], [0.545041, 0.134246, 33.367601], [0.570117, 0.041282, 41.070163], [2.195275, 2.956958, 25.728644], [2.214168, 2.853802, 33.468117], [2.231985, 2.757428, 41.188083], [1.126804, 1.707688, 28.150106], [1.145676, 1.600647, 35.888965], [1.153492, 1.50816, 43.596302], [4.005888, 1.070486, 27.279129], [4.024881, 0.950048, 35.042597], [4.039684, 0.849572, 42.756919], [1.767186, 4.541231, 28.045565], [1.78598, 4.433283, 35.786834], [1.822266, 4.356049, 43.462374], [4.657797, 3.872635, 27.19467], [4.665185, 3.782683, 34.940466], [4.710228, 3.659477, 42.679439], [5.45704, 5.665451, 21.831518], [5.232901, 5.346003, 29.721862], [5.26582, 5.249084, 37.46183], [5.313543, 5.178307, 45.066769], [3.572404, 2.62718, 29.617935], [3.596693, 2.529528, 37.361314], [3.556821, 2.443463, 45.068703], [5.813638, -0.056666, 23.839888], [5.744736, -0.115953, 31.54126], [5.770047, -0.204008, 39.262514], [2.856397, 2.820366, 23.814195], [2.890736, 2.738047, 31.54126], [2.914886, 2.64441, 39.270771], [2.873776, 2.922674, 0.040827], [5.734011, -0.057937, 27.675575], [5.759431, -0.162335, 35.414716], [5.791347, -0.259591, 43.073083], [2.88585, 2.810369, 27.669152], [2.905431, 2.691665, 35.414716], [2.91281, 2.595491, 43.129395], [2.909489, 5.479554, 25.661525], [2.934522, 5.323538, 33.449377], [2.954198, 5.225984, 41.164994], [5.681777, 2.520161, 25.656917], [5.705683, 2.404445, 33.400601], [5.727326, 2.312814, 41.112034], [2.826087, 0.143069, 21.997787], [2.845008, 0.16498, 29.628706], [2.876339, 0.059792, 37.380054], [2.891219, -0.029085, 45.086374], [0.079506, 3.078322, 29.676655], [0.105178, 2.978886, 37.42883], [0.064557, 2.871497, 45.091295]]}}, "run_times": ["r²SCAN relaxation of a strained layer in the DFT code, 4 runs (20 atoms): 16 to 92 s each on 16 vCPUs (AMD EPYC, Intel Xeon).", "r²SCAN bands and permittivity of a strained layer in the DFT code, 2 runs (20 atoms): 43 to 96 s each on 16 vCPUs (AMD EPYC, Intel Xeon).", "r²SCAN, HSE06, dielectric-dependent hybrid and spin–orbit levels of a strained layer in the DFT code, 2 runs (20 atoms): 104 to 182 s each on 16 vCPUs (AMD EPYC, Intel Xeon).", "r²SCAN relaxation of the superlattice (120 atoms): 217 s on 16 vCPUs (Intel Xeon)."]}